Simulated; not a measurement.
{"material": "amorphous SiO₂/largely crystalline HfO₂ with an oxide layer of 75% Al and 25% La", "family": "dipole layers between amorphous silica and largely crystalline hafnia", "design": {"dopant": "Al", "codopant": "La", "share": 25}, "added_cations_1e14_per_cm2": {"Al": 5.44, "La": 1.81}, "method": "Learned potentials made this structure. NEP89 quenched the two films, and PET-MAD relaxed them, and then, with every mass set to 25 u, melted the middle of the stack at 5000 K, held it at 3200 K for 4.5 ps, cooled it to 1400 K in 9 ps and then to 100 K, and relaxed it. r²SCAN at 500 eV (PAW, Γ point, dipole correction) then relaxed it for up to 12 steps, towards 0.12 eV/Å. Atoms tagged 0 stayed where the potentials put them, and those tagged 2 moved as one body. The undoped stacks' and crystalline oxides' values were calculated beforehand in the DFT code, with the same PAW files. A threshold shift is the vacuum step of a blank, which is the same stack with a layer of HfO₂, less this stack's.", "check_against_measurements": "This method missed its check: for six elements, differences between mean shifts were 0.32 V off, where 0.25 was allowed and predicting no change gives 0.44. That supports a large change's direction, and not its size. The other quantities are unchecked. Measured with Al alone, in other stacks: +40 mV for each 10¹⁴/cm² (Suarez-Segovia et al., IEEE Electron Device Letters), and +0.12 V for 0.56 nm of its oxide (Zheng et al., IEEE Transactions on Electron Devices, 2022).", "limits": "There is no silicon channel, gate metal or fixed charge, and the layer was put at the interface by hand. The potentials have no explicit long-range electrostatics. PET-MAD's energies favour large dipoles more than r²SCAN's do, so it probably exaggerates differences between layers. The slab's free faces can set its gap. The melt's height is fixed by an assumed volume for each oxide, which the added thickness mostly repeats.", "note": "This is one small glass. Its step scatters from glass to glass by 0.6 to 1.2 V, depending on the layer, so only the mean of many is a prediction. A state's shares are as the DFT code divides it among the atoms, and another division would give other shares.", "zero_of_the_shifts": "The blank only adds HfO₂ to HfO₂, which should shift nothing, yet its vacuum step lies 0.26 ± 0.05 V from that of the stack with no layer, for an unknown cause. So the zero of these shifts is unsure by about that much, and those from the blank were mostly more negative than the measured ones. This layer's mean shift is negative from the blank and positive from the stack with no layer, so the calculation doesn't show which way it moves a threshold.", "threshold_shift_of_all_cells_V": {"mean": -0.22, "standard_error": 0.081, "cells": 126, "mean_from_the_stack_with_no_layer": 0.052}, "r2SCAN": {"vacuum_step_hafnia_less_silica_eV": -1.39, "slab_gap_eV": 4.414, "highest_filled_state_shares": {"Si": 0.0, "O": 0.95, "Hf": 0.03, "Al": 0.0, "La": 0.02}, "lowest_empty_state_shares": {"Si": 0.0, "O": 0.4, "Hf": 0.6, "Al": 0.0, "La": 0.0}, "threshold_shift_V": -0.702, "largest_force_left_eV_per_angstrom": 0.41, "dopants": {"Al": {"effective_coordination_number": 3.79, "oxygen_bond_angstrom": 1.765, "share_of_its_oxygens_on_Si": 0.29, "share_of_its_oxygens_on_Hf": 0.53}, "La": {"effective_coordination_number": 5.59, "oxygen_bond_angstrom": 2.46, "share_of_its_oxygens_on_Si": 0.2, "share_of_its_oxygens_on_Hf": 0.8}}, "Si_O_Si_bridges": 45, "oxygens_on_one_Si": 6, "O_O_bonds": 0}, "structure_from_the_learned_potentials": {"cell_angstrom": [10.5, 10.5, 29.0], "elements": "Si O Si Si Si O O O O Si O O Si O O O O O Si O O Si O O Si Si O Si O Si O O O O Si O O Si O Si O O O Si Si O Si Si Si O Si O O O Si O O O O O O O O Si O O O O O Si O O O Hf Hf Hf Hf Hf Hf O Hf O Hf O O O O O Hf Hf O O O O Hf O O O Hf O O O O O Hf O O O O Hf Hf Hf Hf O O O O O O O O Hf O Hf O O O Hf O O O O Hf O O O O Hf O Hf O O Hf O O O O Al La Al Al O O O O La O Al O Al Al O O O", "tags": "11110110001110111110001100100110001001000111100100111100011001000011011112122121111121212221122221111212121121221211221111211221112211222222122211111111111111111111", "positions_angstrom": [[8.919, 7.25, 12.425], [7.555, 8.066, 13.388], [5.435, 8.923, 11.108], [2.285, 7.275, 9.654], [8.864, 7.868, 6.514], [10.267, 2.006, 11.95], [1.672, 5.95, 10.391], [5.533, 2.681, 6.852], [7.373, 4.471, 6.212], [2.384, 2.802, 9.067], [2.475, 9.228, 13.523], [9.256, 3.932, 10.463], [4.989, 4.972, 11.94], [10.433, 10.126, 8.743], [4.432, 9.903, 10.35], [8.772, 1.009, 10.029], [8.757, 7.806, 10.874], [3.212, 1.684, 9.873], [7.778, 7.457, 9.586], [9.747, 3.645, 5.563], [7.304, 3.575, 8.656], [9.928, 2.061, 5.943], [6.409, 9.871, 12.019], [10.165, 7.799, 13.197], [4.35, 5.27, 8.972], [6.373, 3.944, 7.362], [2.299, 8.387, 10.838], [0.784, 9.171, 7.73], [3.167, 4.187, 8.852], [2.038, 5.409, 11.901], [0.801, 4.398, 12.199], [6.188, 0.344, 5.833], [8.029, 0.079, 7.678], [1.421, 7.861, 8.416], [0.118, 3.382, 11.145], [2.064, 2.247, 7.604], [4.922, 0.519, 8.185], [6.086, 2.172, 11.996], [10.311, 8.581, 6.593], [8.949, 4.845, 6.344], [3.718, 6.763, 9.051], [2.305, 6.694, 12.838], [8.53, 5.706, 12.608], [8.491, 4.538, 9.196], [4.572, 0.852, 9.714], [1.906, 10.106, 7.047], [2.13, 1.106, 6.471], [8.94, 1.147, 11.634], [5.07, 1.144, 6.685], [5.334, 5.141, 7.703], [7.496, 9.721, 13.184], [5.396, 7.602, 15.586], [5.692, 1.688, 10.513], [7.716, 5.864, 9.629], [7.746, 10.481, 6.073], [3.649, 1.097, 5.887], [9.071, 6.394, 5.839], [5.181, 5.241, 10.35], [5.452, 6.005, 13.06], [9.815, 1.931, 7.572], [0.899, 1.515, 5.472], [5.977, 3.743, 12.16], [9.45, 4.824, 7.901], [9.256, 0.728, 8.511], [8.181, 7.773, 7.999], [7.981, 8.925, 5.633], [3.408, 4.541, 12.032], [7.686, 1.954, 12.219], [8.751, 1.072, 5.355], [2.835, 8.182, 12.385], [6.352, 8.117, 10.028], [1.053, 3.042, 9.896], [1.921, 8.916, 19.647], [7.091, 9.068, 23.215], [5.167, 6.836, 17.408], [8.841, 6.484, 22.116], [5.338, 1.232, 22.114], [3.437, 4.843, 19.51], [5.339, 6.482, 22.118], [7.053, 6.836, 18.194], [7.246, 4.94, 19.322], [0.141, 0.996, 18.193], [8.931, 2.258, 18.334], [5.402, 1.55, 13.31], [1.838, 10.363, 23.585], [0.264, 3.45, 17.738], [0.094, 5.075, 21.637], [1.788, 6.194, 19.921], [0.09, 9.071, 23.216], [1.839, 6.482, 22.121], [0.086, 10.325, 21.632], [1.872, 0.925, 20.027], [8.988, 3.735, 19.813], [3.588, 10.32, 21.63], [0.09, 3.818, 23.218], [7.091, 2.345, 21.826], [1.837, 2.669, 23.642], [6.412, 10.322, 17.737], [8.965, 7.56, 18.043], [3.784, 3.151, 18.42], [8.93, 6.232, 19.864], [8.841, 7.92, 23.643], [8.726, 8.919, 19.504], [5.339, 10.361, 23.587], [6.918, 9.866, 19.657], [0.091, 7.601, 21.826], [3.302, 5.942, 17.844], [7.36, 3.367, 14.758], [8.838, 10.361, 23.591], [3.719, 9.833, 19.551], [8.841, 1.233, 22.116], [3.59, 9.068, 23.214], [0.11, 10.019, 19.512], [1.839, 7.922, 23.645], [5.341, 0.878, 19.943], [8.3, 1.354, 16.688], [7.092, 10.318, 21.63], [3.589, 7.594, 21.829], [5.382, 8.737, 19.975], [8.513, 8.774, 16.469], [3.837, 8.459, 17.925], [5.295, 1.848, 18.031], [0.089, 2.353, 21.823], [1.911, 2.064, 18.407], [0.028, 6.07, 17.685], [7.091, 7.595, 21.827], [8.837, 5.111, 23.588], [1.954, 7.551, 17.999], [8.718, 0.932, 19.904], [1.733, 0.298, 15.772], [5.34, 2.669, 23.64], [3.586, 5.068, 21.634], [0.122, 4.869, 19.543], [5.328, 5.614, 19.823], [7.087, 5.069, 21.632], [3.589, 2.346, 21.827], [5.338, 5.11, 23.59], [3.588, 3.817, 23.218], [8.841, 2.669, 23.644], [1.837, 1.234, 22.112], [5.652, 4.907, 17.055], [5.34, 7.92, 23.641], [7.09, 3.817, 23.216], [1.839, 5.112, 23.597], [0.186, 8.664, 17.964], [8.915, 10.292, 12.585], [3.487, 0.661, 17.98], [7.631, 10.273, 16.429], [3.613, 9.908, 15.66], [7.031, 4.487, 16.142], [8.508, 4.758, 14.068], [6.819, 2.959, 18.731], [8.375, 4.419, 17.319], [7.175, 0.001, 14.619], [1.988, 7.981, 16.093], [0.398, 9.136, 14.973], [9.965, 4.591, 14.965], [6.447, 1.828, 14.692], [5.412, 1.719, 16.07], [6.308, 6.889, 14.258], [10.046, 4.658, 16.64], [4.482, 8.131, 12.138], [1.736, 3.606, 19.773], [7.464, 5.844, 15.081]]}, "structure_after_r2SCAN": {"cell_angstrom": [10.5, 10.5, 29.0], "elements": "Si O Si Si Si O O O O Si O O Si O O O O O Si O O Si O O Si Si O Si O Si O O O O Si O O Si O Si O O O Si Si O Si Si Si O Si O O O Si O O O O O O O O Si O O O O O Si O O O Hf Hf Hf Hf Hf Hf O Hf O Hf O O O O O Hf Hf O O O O Hf O O O Hf O O O O O Hf O O O O Hf Hf Hf Hf O O O O O O O O Hf O Hf O O O Hf O O O O Hf O O O O Hf O Hf O O Hf O O O O Al La Al Al O O O O La O Al O Al Al O O O", "tags": "11110110001110111110001100100110001001000111100100111100011001000011011112122121111121212221122221111212121121221211221111211221112211222222122211111111111111111111", "positions_angstrom": [[8.926, 7.106, 12.346], [7.549, 7.887, 13.196], [5.439, 8.89, 11.014], [2.281, 7.268, 9.633], [8.864, 7.868, 6.514], [10.309, 1.987, 11.942], [1.649, 5.958, 10.367], [5.533, 2.681, 6.852], [7.373, 4.471, 6.212], [2.384, 2.802, 9.067], [2.454, 9.268, 13.428], [9.272, 3.888, 10.439], [4.963, 4.908, 11.912], [10.433, 10.126, 8.743], [4.423, 9.897, 10.317], [8.778, 1.02, 10.019], [8.768, 7.763, 10.827], [3.237, 1.701, 9.874], [7.769, 7.421, 9.555], [9.747, 3.645, 5.563], [7.304, 3.575, 8.656], [9.928, 2.061, 5.943], [6.533, 9.8, 11.8], [10.131, 7.712, 13.159], [4.35, 5.27, 8.972], [6.373, 3.944, 7.362], [2.308, 8.399, 10.795], [0.784, 9.171, 7.73], [3.167, 4.187, 8.852], [2.036, 5.407, 11.865], [0.801, 4.41, 12.174], [6.188, 0.344, 5.833], [8.029, 0.079, 7.678], [1.421, 7.861, 8.416], [0.132, 3.37, 11.141], [2.064, 2.247, 7.604], [4.922, 0.519, 8.185], [6.129, 2.116, 11.993], [10.311, 8.581, 6.593], [8.949, 4.845, 6.344], [3.718, 6.763, 9.051], [2.347, 6.702, 12.779], [8.55, 5.559, 12.445], [8.501, 4.516, 9.19], [4.59, 0.86, 9.712], [1.906, 10.106, 7.047], [2.13, 1.106, 6.471], [8.982, 1.136, 11.615], [5.07, 1.144, 6.685], [5.334, 5.141, 7.703], [7.563, 9.533, 12.978], [5.496, 7.434, 15.574], [5.737, 1.676, 10.493], [7.718, 5.834, 9.617], [7.746, 10.481, 6.073], [3.649, 1.097, 5.887], [9.071, 6.394, 5.839], [5.196, 5.185, 10.336], [5.385, 5.986, 12.995], [9.815, 1.931, 7.572], [0.899, 1.515, 5.472], [5.94, 3.681, 12.213], [9.45, 4.824, 7.901], [9.256, 0.728, 8.511], [8.181, 7.773, 7.999], [7.981, 8.925, 5.633], [3.379, 4.501, 11.977], [7.752, 1.986, 12.203], [8.751, 1.072, 5.355], [2.85, 8.193, 12.323], [6.306, 8.026, 9.947], [1.059, 3.03, 9.894], [1.878, 8.178, 19.257], [7.118, 8.305, 22.831], [5.183, 6.642, 17.49], [8.868, 5.721, 21.732], [5.365, 0.469, 21.73], [3.452, 4.22, 19.103], [5.366, 5.718, 21.733], [7.095, 6.742, 18.138], [7.254, 4.451, 18.957], [0.092, 0.374, 17.866], [8.948, 1.604, 18.092], [5.484, 1.364, 13.237], [1.864, 9.6, 23.201], [0.112, 2.84, 17.285], [0.121, 4.312, 21.253], [1.808, 5.497, 19.589], [0.117, 8.308, 22.832], [1.866, 5.719, 21.737], [0.113, 9.561, 21.248], [1.921, 0.203, 19.572], [9.011, 3.103, 19.439], [3.614, 9.556, 21.246], [0.117, 3.055, 22.834], [7.118, 1.582, 21.442], [1.864, 1.906, 23.257], [6.519, 9.699, 17.499], [9.046, 6.918, 17.624], [3.898, 2.56, 18.032], [9.0, 5.601, 19.488], [8.868, 7.156, 23.259], [8.873, 8.236, 19.173], [5.366, 9.598, 23.202], [6.951, 8.915, 19.302], [0.118, 6.838, 21.442], [3.393, 5.511, 17.547], [7.259, 3.097, 14.704], [8.864, 9.598, 23.206], [3.616, 9.22, 19.2], [8.868, 0.47, 21.732], [3.617, 8.305, 22.83], [0.134, 9.372, 19.15], [1.866, 7.159, 23.26], [5.44, 0.091, 19.633], [8.213, 0.9, 16.343], [7.118, 9.555, 21.246], [3.616, 6.831, 21.444], [5.234, 7.916, 19.371], [8.562, 8.282, 16.106], [3.692, 8.068, 17.457], [5.399, 1.232, 17.867], [0.116, 1.589, 21.439], [1.945, 1.31, 17.739], [0.26, 5.529, 17.272], [7.117, 6.832, 21.443], [8.863, 4.347, 23.204], [1.918, 6.989, 17.512], [8.72, 0.219, 19.563], [1.902, 0.447, 15.894], [5.366, 1.906, 23.256], [3.613, 4.304, 21.25], [0.178, 4.208, 19.137], [5.334, 5.122, 19.564], [7.114, 4.306, 21.248], [3.616, 1.582, 21.443], [5.364, 4.347, 23.206], [3.615, 3.054, 22.834], [8.868, 1.906, 23.259], [1.864, 0.471, 21.728], [5.877, 4.68, 17.148], [5.367, 7.157, 23.257], [7.117, 3.053, 22.832], [1.866, 4.348, 23.213], [0.18, 8.139, 17.49], [8.965, 10.242, 12.508], [3.653, 0.066, 17.712], [7.641, 9.75, 16.152], [3.779, 9.572, 15.462], [7.043, 4.307, 15.972], [8.383, 4.456, 13.796], [6.903, 2.48, 18.318], [8.441, 4.474, 17.069], [7.128, -0.356, 14.425], [1.957, 7.73, 15.672], [0.387, 9.085, 14.91], [9.85, 4.114, 14.609], [6.517, 1.472, 14.665], [5.385, 1.084, 15.904], [6.33, 6.771, 14.185], [10.063, 4.164, 16.268], [4.506, 8.182, 12.134], [1.764, 2.963, 19.19], [7.438, 5.598, 14.844]]}, "run_times": ["melt and quench of 2 cells with the learned potential PET-MAD, 64 runs (164 atoms): 3,128 to 5,920 s each on 4 vCPUs (AMD EPYC).", "r²SCAN relaxation, 128 runs (164 atoms): 128 to 1,549 s each on 16 vCPUs (AMD EPYC, Intel Xeon).", "HSE06 single point, 4 runs (164 atoms): 584 to 747 s each on 16 vCPUs (Intel Xeon)."]}